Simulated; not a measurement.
{"formula": "VPd3Au2", "space_group": "C2/m", "property": "relaxed structure and formation energy", "method": {"name": "r²SCAN", "program": "dft", "known_error": "On magnetic metals in our tests, it missed measured formation enthalpies by 0.08 eV per atom and volumes by 2% on average. Its competing phases and elements may have used any of our builds. Put on one zero, their energies agreed within 0.13 meV per atom in nine of ten, but about one magnetic run in fifty ended in another state."}, "notes": ["A learned potential took the relaxation's first steps, and DFT finished it. No distortion of lower symmetry was looked for, except any that an order of spins or orbitals brings, so the crystal may be unstable against one.", "The values with spin–orbit coupling rest on a further run, with no atom moved and the spins started along c. All the others leave it out.", "The hull is built from a list of measured and predicted phases of these elements, in the same method. Most of those were relaxed by a learned potential and then loosely by DFT, which in a few left the potential's cell as it was.", "In our tests the cohesive energies of 22 transition metals missed by 0.4 eV per atom on average, and a compound carries its elements' errors in proportion.", "The states at the Fermi level are averaged over about 0.1 eV.", "A label such as Pd1 counts that element's sites, in the structure's order.", "The formation energy is relative to bcc V, fcc Pd (ferromagnetic in r²SCAN, unlike the real metal; the moments lower that metal by about 10 meV per Pd atom) and fcc Au.", "r²SCAN can give a metal moments that are too large, or that the real one lacks, and can choose the wrong order."], "values": {"formation_energy_eV_per_atom": -0.164, "energy_above_hull_meV_per_atom": 49, "cohesive_energy_eV_per_atom": 4.13, "band_gap_eV": 0.0, "states_at_fermi_level_per_eV_per_atom": 0.56, "unenhanced_sommerfeld_coefficient_mJ_per_K2_per_mol_of_atoms": 1.32, "density_g_per_cm3": 13.48, "volume_Å3_per_atom": 15.69, "magnetic_order": "antiferromagnetic", "kind_of_order_is_decided_in_this_method": true, "net_moment_μB_per_formula_unit": 0.0, "formation_energy_with_spin_orbit_eV_per_atom": -0.171, "band_gap_with_spin_orbit_eV": 0.0, "states_at_fermi_level_with_spin_orbit_per_eV_per_atom": 0.57, "dimensions_of_bonding": 3, "is_polar": false, "nearest_neighbours_Å": {"V–Pd": 2.65, "Pd–Au": 2.72, "Au–Au": 2.83}, "neighbours": {"V": "6 Pd (2 at 2.65 and 4 at 2.69 Å), 3 V (1 at 2.79 and 2 at 2.86 Å) and 3 Au (2 at 2.83 and 1 at 2.85 Å) [cuboctahedron]", "Pd1": "2 V at 2.69 Å, 4 Au (1 at 2.72, 1 at 2.84 and 2 at 2.88 Å) and 6 Pd (2 at 2.79, 2 at 2.80 and 2 at 2.92 Å) [cuboctahedron]", "Pd2": "2 V at 2.65 and 2.69 Å, 4 Au (1 at 2.72, 1 at 2.87 and 2 at 2.90 Å) and 6 Pd at 2.79 to 2.92 Å [cuboctahedron]", "Au1": "6 Pd at 2.72 Å and 6 V (4 at 2.83 and 2 at 2.85 Å) [cuboctahedron]", "Au2": "6 Au (2 at 2.83 and 4 at 2.84 Å) and 6 Pd (2 at 2.84 and 4 at 2.90 Å) [cuboctahedron]", "Au3": "6 Au (2 at 2.83 and 4 at 2.84 Å) and 6 Pd (2 at 2.87, 2 at 2.88 and 2 at 2.90 Å) [cuboctahedron]"}, "lowest_mixture_of_other_formulas": [{"formula": "VPd2", "space_group": "Immm", "share_of_atoms": 0.441, "formation_energy_eV_per_atom": -0.314, "structure_is_from": "the Materials Project"}, {"formula": "Pd3Au8", "space_group": "C2/m", "share_of_atoms": 0.324, "formation_energy_eV_per_atom": -0.099, "structure_is_from": "Alexandria"}, {"formula": "VPd6Au5", "space_group": "Immm", "share_of_atoms": 0.235, "formation_energy_eV_per_atom": -0.175, "structure_is_by_analogy": true}], "energy_above_that_mixture_meV_per_atom": 48}, "structure": {"cell": {"a": 4.926, "b": 8.484, "c": 9.141, "beta": 99.79}, "sites": [["V", "4g", 0, 0.3355, 0], ["Pd", "4i", 0.2607, 0, 0.761], ["Pd", "8j", 0.2473, 0.3292, 0.7645], ["Au", "2a", 0, 0, 0], ["Au", "2d", 0, 0.5, 0.5], ["Au", "4h", 0, 0.1667, 0.5]], "relaxed_in": "r²SCAN", "before_relaxation": {"source": "a calculated one from the Alexandria database", "space_group": "C2/m", "cell": {"a": 4.965, "b": 8.59, "c": 9.175, "beta": 100.18}, "sites": [["V", "4g", 0, 0.3345, 0], ["Pd", "4i", 0.2647, 0, 0.7632], ["Pd", "8j", 0.2475, 0.3273, 0.7653], ["Au", "2a", 0, 0, 0], ["Au", "2d", 0, 0.5, 0.5], ["Au", "4h", 0, 0.1663, 0.5]]}}, "notes_on_the_results": {"notes": ["The crystal lies 49 meV per atom above another structure of this formula, one from Alexandria in space group Cmmm. That structure has a formation energy of −0.213 eV per atom and 15.6 Å³ per atom, and is listed with 12 atoms in its primitive cell. On its own mesh of k-points, that structure's gap is zero in r²SCAN."]}, "run_times": {"relaxation_and_ground_state": ["The learned potential PET-OMat, first guess at the structure, which DFT may not use (12 atoms): 6 s on 4 vCPUs (Intel Xeon).", "r²SCAN single point, 2 runs (12 atoms): 23 s (48 k-points, spin-polarised) and 23 s (196 k-points, light settings) on 4 vCPUs (Intel Xeon).", "r²SCAN single point, 16 runs (spin-polarised): from 6 s (12 atoms, 192 k-points, light settings) to 3.2 min (24 atoms, 240 k-points) on 16 vCPUs, summing to 12 min.", "r²SCAN relaxation, 5 runs (spin-polarised): from 43 s (24 atoms, 96 k-points, 5 steps) to 2.8 min (24 atoms, 240 k-points, 4 steps) on 16 vCPUs (Intel Xeon), summing to 6.7 min.", "r²SCAN single point with band energies (24 atoms, 240 k-points, bands at 187 k-points, spin-polarised): 3.6 min on 16 vCPUs (Intel Xeon).", "r²SCAN single point with density of states (24 atoms, 60 k-points, 480-point k-mesh for the density of states, spin-polarised): 93 s on 16 vCPUs (Intel Xeon).", "r²SCAN+SOC single point with density of states (24 atoms, 60 k-points, 480-point k-mesh for the density of states): 5.0 min on 16 vCPUs (Intel Xeon).", "Together these used 7.7 vCPU-hours."]}}